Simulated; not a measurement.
{"formula": "La3BiO4Br4", "space_group": "Pmm2", "property": "relaxed structure and formation energy", "method": {"name": "r²SCAN+rVV10", "program": "dft"}, "notes": ["A learned potential took the relaxation's first steps, and DFT finished it. No distortion of lower symmetry was looked for, except any that an order of spins or orbitals brings, so the crystal may be unstable against one.", "The values with spin–orbit coupling rest on a further run, with no atom moved. All the others leave it out. In our tests on four compounds of Pb, formation energies lay 0.12 eV per atom below measured enthalpies on average without the coupling, and 0.03 below with it.", "The hull is built from a list of measured and predicted phases of these elements, in the same method. Most of those were relaxed by a learned potential and then loosely by DFT, which in a few left the potential's cell as it was.", "Without spin–orbit coupling, which lowers free atoms of Tl, Pb, Bi and Po, the cohesive energy is too high.", "A label such as La1 counts that element's sites, in the structure's order.", "Our list of phases has no other structure of this formula, so none was compared.", "Without spin–orbit coupling, a wide gap in r²SCAN+rVV10 of an oxide of Bi is typically within about 10% of the measured edge of absorption.", "With spin–orbit coupling a gap in r²SCAN+rVV10 is usually too narrow, so it needn't be nearer the real one than the gap without."], "values": {"formation_energy_eV_per_atom": -2.822, "energy_above_hull_meV_per_atom": 7, "cohesive_energy_eV_per_atom": 5.54, "band_gap_eV": 3.9, "gap_is_direct": false, "least_direct_gap_eV": 3.95, "density_g_per_cm3": 6.6, "volume_Å3_per_atom": 21.16, "magnetic_order": "none", "formation_energy_with_spin_orbit_eV_per_atom": -2.784, "band_gap_with_spin_orbit_eV": 3.2, "least_direct_gap_with_spin_orbit_eV": 3.31, "dimensions_of_bonding": 3, "is_polar": true, "nearest_neighbours_Å": {"Bi–O": 2.26, "La–O": 2.38, "La–Br": 3.22}, "neighbours": {"La1": "4 O (2 at 2.40 and 2 at 2.46 Å) and 5 Br (4 at 3.22 and 1 at 3.67 Å) [1 more Br at 3.94 Å]", "La2": "4 O (1 at 2.38, 2 at 2.40 and 1 at 2.41 Å) and 5 Br (2 at 3.22, 2 at 3.24 and 1 at 3.60 Å) [1 more Br at 4.01 Å]", "Bi": "4 O (2 at 2.26 and 2 at 2.31 Å) and 4 Br at 3.37 Å [2 more Br at 3.80 to 3.81 Å]", "O1": "4 La (2 at 2.38 and 2 at 2.40 Å)", "O2": "2 Bi at 2.31 Å and 2 La at 2.41 Å", "O3": "1 Bi at 2.26 Å and 3 La (2 at 2.40 and 1 at 2.46 Å)", "Br1": "5 La (4 at 3.22 and 1 at 3.67 Å)", "Br2": "4 La at 3.24 Å", "Br3": "3 La (2 at 3.22 and 1 at 3.60 Å) and 2 Bi at 3.37 Å"}, "shortest_distances_of_other_pairs_Å": {"La–Bi": 3.72, "La–La": 3.82}, "lowest_mixture_of_other_formulas": [{"formula": "La2BiO3Br3", "space_group": "C2/m", "share_of_atoms": 0.75, "formation_energy_eV_per_atom": -2.66, "structure_is_from": "our own calculations"}, {"formula": "LaOBr", "space_group": "P4/nmm", "share_of_atoms": 0.25, "formation_energy_eV_per_atom": -3.334, "structure_is_from": "the Materials Project"}], "energy_above_that_mixture_meV_per_atom": 7}, "structure": {"cell": {"a": 4.09, "b": 8.16, "c": 7.609}, "sites": [["La", "1a", 0, 0, 0], ["La", "2h", 0.5, 0.2495, 0.3295], ["Bi", "1b", 0, 0.5, 0.0209], ["O", "1c", 0.5, 0, 0.1664], ["O", "1d", 0.5, 0.5, 0.1624], ["O", "2g", 0, 0.2585, 0.1654], ["Br", "1a", 0, 0, 0.5183], ["Br", "1b", 0, 0.5, 0.5207], ["Br", "2h", 0.5, 0.2431, 0.803]], "relaxed_in": "r²SCAN+rVV10", "before_relaxation": {"source": "a calculated one, made by putting other elements into a structure from the Materials Project or the Crystallography Open Database and relaxing it with the learned potential PET-OMat", "space_group": "Pmm2", "cell": {"a": 4.084, "b": 8.142, "c": 8.35}, "sites": [["La", "1a", 0, 0, 0], ["La", "2h", 0.5, 0.2485, 0.3028], ["Bi", "1b", 0, 0.5, 0.0162], ["O", "1c", 0.5, 0, 0.155], ["O", "1d", 0.5, 0.5, 0.1503], ["O", "2g", 0, 0.2559, 0.1532], ["Br", "1a", 0, 0, 0.4894], ["Br", "1b", 0, 0.5, 0.4889], ["Br", "2h", 0.5, 0.2403, 0.8093]]}}, "notes_on_the_results": {"notes": ["Through its 4 O and 5 Br, La1 shares faces with 2 La and 2 Bi, edges with 8 La, and corners with 4 Bi. Through its 4 O and 5 Br, La2 shares faces with 4 La, edges with 4 La and 2 Bi, and corners with 4 La and 2 Bi. Through its 4 O and 4 Br, Bi shares faces with 2 La and 2 Bi, edges with 4 La, and corners with 8 La.", "The crystal's strongest bonds, judged by their lengths, formed layers before its relaxation, and now form a three-dimensional network. A bond that joins them, La–Br, has shortened from 4.23 to 3.60 Å.", "The formation energy is relative to double hcp La, rhombohedral Bi, O₂ molecules and solid Br₂.", "No moments survive from a start with parallel spins.", "The band gap is indirect, from the zone-boundary point k = (0, 0.5, 0) to the zone-boundary point k = (0, 0.5, 0.5). The least direct gap lies at the zone-boundary point k = (0, 0.5, 0.5). Here k is in the reciprocal axes of the conventional cell."], "on_the_method": {"known_error": "On compounds with a large volume per atom in our tests, it missed measured formation enthalpies by 0.06 eV per atom and volumes by 1.7% on average. Its competing phases and elements may have used any of our builds. Put on one zero, their energies agreed within 0.13 meV per atom in nine of ten, but about one magnetic run in fifty ended in another state."}}, "run_times": {"relaxation_and_ground_state": ["r²SCAN+rVV10 single point, 3 runs (12 atoms): from 18 s (24 k-points) to 42 s (160 k-points) on 4 vCPUs (Intel Xeon), summing to 89 s.", "r²SCAN+rVV10 relaxation (12 atoms, 32 k-points, 7 steps): 29 s on 4 vCPUs (Intel Xeon).", "r²SCAN+rVV10 single point with band energies (12 atoms, 32 k-points, bands at 68 k-points): 7 s on 16 vCPUs (AMD EPYC).", "r²SCAN+rVV10 single point with band energies (12 atoms, 32 k-points, bands at 8 k-points): 18 s on 4 vCPUs (Intel Xeon).", "r²SCAN+rVV10+SOC single point with band energies, 2 runs (12 atoms, 24 k-points): 8 s (bands at 10 k-points) and 17 s (with a search for the band edges over many further k-points) on 16 vCPUs (AMD EPYC).", "Together these used 18 vCPU-minutes."]}}